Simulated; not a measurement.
{"formula": "BiTeI", "space_group": "P3m1", "property": "the band gap in the modified Becke–Johnson potential, a semilocal stand-in for a hybrid", "method": {"name": "the mBJ potential, starting from the crystal as relaxed in r²SCAN+rVV10", "program": "VASP 6.6.1", "run_in": "mBJ", "in_general": "Tran and Blaha's potential (2009) is made for gaps. It is self-consistent on the ground state's structure and magnetic order, without spin–orbit coupling. In our tests against measured gaps, it erred by 0.2 eV without bias for 29 common s–p semiconductors, where r²SCAN was 0.55 too low. mBJ averaged 0.7 too low for wide-gap insulators, 0.4 for empty d shells and 1.3 for copper(I). Open d shells can be far off. VASP gives the potential and its levels, and our own scripts find the band edges.", "caveats": ["The authors of mBJ fitted its two parameters to the measured band gaps of 23 solids, and this crystal may have been among them.", "It is sometimes given in P3, a subgroup of this structure's P3m1."]}, "structure": {"cell": {"a": 4.357, "c": 7.012}, "sites": [["Bi", "1a", 0, 0, 0], ["Te", "1b", "1/3", "2/3", 0.2426], ["I", "1c", "2/3", "1/3", 0.7005]], "relaxed_in": "r²SCAN+rVV10", "starting_structure": "a calculated one from the Materials Project"}, "values": {"band_gap_in_mBJ_in_eV": 1.6, "excess_of_the_least_direct_gap_over_the_band_gap_in_mBJ_in_eV": 0.02}, "notes_on_the_results": {"notes": ["Band gap in mBJ, by VASP, on the structure that r²SCAN+rVV10 gave: 1.60 eV, indirect, from a point near k = (0.04, 0.03, 0.5) to A. At their nearest, the two edges' k-points lie 0.10 Å⁻¹ apart. The least direct gap is 1.62 eV, at A. Here k is in the reciprocal axes of the conventional cell.", "The potential's strength c, which follows from the cell's mean of |∇ρ|/ρ, is 1.22. Becke and Johnson's own potential has c = 1.", "Band gap in r²SCAN+rVV10 itself, by our DFT code in the ground state: 1.47 eV, indirect, from a point near k = (0.04, 0.02, 0.49) to A."]}, "run_times": {"this_calculation": ["VASP, mBJ ground state and band-edge search (3 atoms, 108 k-points): 76 s on 16 vCPUs (AMD EPYC)."]}}